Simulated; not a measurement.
{"formula": "LaPd3Ga9", "space_group": "C2/m", "property": "electric field gradients and quadrupole couplings", "method": {"name": "r²SCAN", "program": "our DFT code", "known_error": "In our tests on 74 crystals, 83 quadrupole couplings of various elements lay typically 10% from the measured ones, and within 25% four times in five, though small ones can be far off."}, "notes": ["The gradients are for atoms at rest. Vzz is the tensor's principal value of largest size. A coupling is the size of eQVzz/h, for the isotope's tabulated quadrupole moment Q (Stone, IAEA, INDC(NDS)-0833, 2021). A site's number counts its element's sites in the structure's order."], "caution": "Some of these results are doubtful; see the notes after them.", "values": {"sites": {"La": {"Vzz_1e21_V_per_m2": -4.55, "asymmetry": 0.42, "isotope": "139La", "quadrupole_coupling_size_MHz": 22.6, "highest_NQR_line_MHz": 4.77}, "Pd1": {"Vzz_1e21_V_per_m2": -3.12, "asymmetry": 0.38, "isotope": "105Pd", "quadrupole_coupling_size_MHz": 49.8, "highest_NQR_line_MHz": 14.6}, "Pd2": {"Vzz_1e21_V_per_m2": -4.4, "asymmetry": 0.25, "isotope": "105Pd", "quadrupole_coupling_size_MHz": 70.2, "highest_NQR_line_MHz": 20.8}, "Ga1": {"Vzz_1e21_V_per_m2": -3.39, "asymmetry": 0.0, "Vzz_axis": "along c", "isotope": "69Ga", "quadrupole_coupling_size_MHz": 14.0, "highest_NQR_line_MHz": 7.02}, "Ga2": {"Vzz_1e21_V_per_m2": 5.39, "asymmetry": 0.73, "Vzz_axis": "at 83° to its shortest bond (to Pd)", "isotope": "69Ga", "quadrupole_coupling_size_MHz": 22.3, "highest_NQR_line_MHz": 12.1}, "Ga3": {"Vzz_1e21_V_per_m2": 6.78, "asymmetry": 0.79, "Vzz_axis": "at 86° to its shortest bond (to Ga)", "isotope": "69Ga", "quadrupole_coupling_size_MHz": 28.0, "highest_NQR_line_MHz": 15.4}}}, "structure": {"cell": {"a": 5.516, "b": 12.67, "c": 6.842, "beta": 111.74}, "sites": [["La", "2a", 0, 0, 0], ["Pd", "2d", 0, 0.5, 0.5], ["Pd", "4e", 0.25, 0.25, 0], ["Ga", "2c", 0, 0, 0.5], ["Ga", "8j", 0.1004, 0.391, 0.213], ["Ga", "8j", 0.1803, 0.18, 0.3475]], "relaxed_in": "r²SCAN", "starting_structure": "a calculated one from the Alexandria database"}, "ground_state": {"method": "r²SCAN", "program": "our DFT code", "energy_above_hull_meV_per_atom": 112, "magnetic_order": "none"}, "notes_on_the_results": {"notes": ["By Löwdin's projections, Ga1's p orbital along the axis of Vzz holds 0.75 electrons, and the two across it 0.67 each on average; Ga2's p orbital along the axis of Vzz holds 0.62 electrons, and the two across it 0.74 each on average; Ga3's p orbital along the axis of Vzz holds 0.56 electrons, and the two across it 0.72 each on average. These counts move charge from anions to cations, so they compare only between sites with like neighbours, and to about 0.03 electron. In our tests an imbalance of under 0.2 electron followed the gradient poorly.", "The gradient at Pd1 and Pd2 is what is left of large parts that cancel. In our repeats of gradients over 0.3 × 10²¹ V/m² that passed our other checks, our DFT code's and VASP's sizes differed by over a quarter at 3 of 36 sites of Pd and 12 of 55 of Pt.", "At La, Pd1 and Pd2, a coarser mesh of k-points may change the gradient by up to a quarter, or by 0.04 × 10²¹ V/m² where it is small."]}, "run_times": {"this_property": ["Our DFT code, r²SCAN single point with electric field gradients, 2 runs (13 atoms): 29 s (384 k-points) and 41 s (900 k-points) on 16 vCPUs (Intel Xeon).", "Our DFT code, r²SCAN single point (13 atoms, 384 k-points): 15 s on 16 vCPUs (AMD EPYC).", "Together these used 23 vCPU-minutes."]}}